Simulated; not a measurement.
{"formula": "LaP2", "space_group": "Cc", "property": "elastic stiffness", "method": {"name": "r²SCAN, from the stresses under strains of about 1% with the atoms relaxed, at 0 K", "program": "dft", "known_error": "In our tests of r²SCAN on semiconductors and insulators without moments, the bulk modulus was typically 6% from the measured one (167 crystals), and the shear modulus 4%, mostly too high (57)."}, "notes": ["The constants are the independent ones, in Voigt's notation, with x along a and y in the plane of a and b.", "The first three moduli are a polycrystal's, as Hill's means of Reuss's and Voigt's bounds, and they give the sound speeds and the Debye temperature. The hydrostatic bulk modulus is a single crystal's, in the limit of zero pressure. The minimum conductivity is Cahill's estimate of what vibrations alone would carry in the same solid fully disordered, at high temperature, and isn't the crystal's.", "An elastically stable crystal can still have unstable vibrations."], "values": {"bulk_modulus_GPa": 70.7, "shear_modulus_GPa": 42.6, "young_modulus_GPa": 106, "poisson_ratio": 0.25, "elastically_stable": true, "elastic_constants_GPa": {"C11": 120, "C12": 46.8, "C13": 43.9, "C22": 122, "C23": 41.3, "C33": 130, "C44": 43.7, "C55": 44.8, "C66": 45.1, "C15": 1.9, "C25": 1.7, "C35": -3.0, "C46": 2.5}, "density_g_per_cm3": 4.78, "hydrostatic_bulk_modulus_GPa": 70.7, "bulk_modulus_bounds_GPa": [70.7, 70.7], "shear_modulus_bounds_GPa": [42.4, 42.8], "universal_anisotropy_index": 0.04, "bulk_over_shear_modulus": 1.66, "young_moduli_along_x_y_z_GPa": [95.7, 98.9, 108], "linear_compressibilities_along_x_y_z_per_TPa": [4.77, 4.81, 4.55], "longitudinal_sound_speed_km_per_s": 5.17, "transverse_sound_speed_km_per_s": 2.99, "mean_sound_speed_km_per_s": 3.31, "debye_temperature_K": 346, "minimum_lattice_thermal_conductivity_W_per_m_K": 0.76}, "measured": ["Measured: density 4.86 g/cm³ (high-temperature LaAs2 type, single crystal)."], "structure": {"cell": {"a": 12.598, "b": 14.034, "c": 8.881, "beta": 134.65}, "sites": [["La", "4a", 0, 0.0376, 0], ["La", "4a", 0.1036, 0.4572, 0.9107], ["La", "4a", 0.1766, 0.2279, 0.7529], ["La", "4a", 0.3802, 0.1919, 0.5569], ["P", "4a", 0.0639, 0.1332, 0.3556], ["P", "4a", 0.2046, 0.3794, 0.3185], ["P", "4a", 0.294, 0.1289, 0.1459], ["P", "4a", 0.3135, 0.0346, 0.9538], ["P", "4a", 0.3213, 0.3722, 0.6552], ["P", "4a", 0.3954, 0.3691, 0.105], ["P", "4a", 0.4619, 0.2443, 0.3068], ["P", "4a", 0.4652, 0.1152, 0.9607]], "relaxed_in": "r²SCAN", "starting_structure": "a measured one from the Crystallography Open Database"}, "ground_state": {"method": "r²SCAN", "program": "dft", "energy_above_hull_meV_per_atom": 0, "magnetic_order": "none"}, "notes_on_the_results": {"notes": ["The remaining notes are on the crystal's structure and ground state.", "At its size, the gap in r²SCAN is typically 20 to 40% too narrow, by our tests, and can be under half the real one."]}, "run_times": {"this_property": ["r²SCAN relaxation in a fixed cell for the elastic constants, 9 runs (24 atoms, 5×5×5 k-mesh): from 59 s (3 steps) to 4.0 min (6 steps) on 16 vCPUs (AMD EPYC), summing to 18 min."]}}